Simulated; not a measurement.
{"formula": "Cs5IO6", "space_group": "C2/m", "property": "refractive index and optical absorption", "method": {"name": "r²SCAN by independent particles, moved to HSE06's gap, without excitons, local fields, phonons or spin–orbit coupling", "program": "dft", "known_error": "In our tests on 54 crystals with direct gaps over 1.2 eV, it missed the refractive index measured below the gap by 3% on average, while Abbe numbers were about a quarter too high, and absorption near the edge was often only half the measured."}, "notes": ["If p, d or f levels of I form a band edge, spin–orbit coupling mixes them, which can brighten a weak or forbidden transition, though not one that parity forbids, and can shrink the spread between polarisations.", "The onsets share the error of HSE06's gap. In our tests on 150 semiconductors to which it gave 1 to 4 eV, HSE06 missed the measured gap by 0.3 eV on average, and was up to about 1 eV too narrow in ionic ones.", "The remaining notes are on the crystal's structure and ground state.", "The gap in r²SCAN is typically 20 to 30% too narrow, by our tests."], "values": {"refractive_index_at_long_wavelengths": 1.78, "electronic_permittivity": 3.17, "refractive_index_at_589_nm": 1.81, "refractive_index_at_589_nm_by_polarisation": {"at 8° from a": 1.8, "along b": 1.81, "nearly perpendicular to the ab plane": 1.83}, "birefringence_at_long_wavelengths": 0.024, "birefringence_at_589_nm": 0.028, "abbe_number": 34, "onset_of_direct_absorption_at_1_per_μm_eV": 3.97, "onset_above_band_gap_eV": 0.87, "onset_of_direct_absorption_at_10_per_μm_eV": 4.89, "direct_absorption_at_589_nm_per_μm": 0, "efficiency_of_an_ideal_solar_cell_0.5_μm_thick_by_direct_absorption_percent": 0.3}, "structure": {"cell": {"a": 7.077, "b": 12.231, "c": 6.756, "beta": 109.88}, "sites": [["Cs", "2a", 0, 0, 0], ["Cs", "4g", 0, 0.3348, 0], ["Cs", "4h", 0, 0.1671, 0.5], ["I", "2d", 0, 0.5, 0.5], ["O", "4i", 0.3399, 0, 0.6794], ["O", "8j", 0.1684, 0.3897, 0.6724]], "relaxed_in": "r²SCAN", "starting_structure": "a calculated one, made by putting other elements into a structure from the Materials Project or the Crystallography Open Database and relaxing it with the learned potential PET-OMat"}, "ground_state": {"method": "r²SCAN", "program": "dft", "energy_above_hull_meV_per_atom": 0, "magnetic_order": "none"}, "notes_on_the_results": {"notes": ["Every transition is moved up by 0.94 eV, which makes the least direct gap 3.12 eV, as in HSE06. That is also its band gap, to within 0.02 eV.", "The transition across r²SCAN's least direct gap, at Γ, is forbidden or nearly so: its Kane energy 2|p|²/m is under 0.01 eV. No transition at that point up to 3.0 eV higher has a mean Kane energy of 1 eV.", "Direct absorption that is under 1 per μm, but can still matter in a thick piece, begins at the least direct gap of 3.12 eV.", "Some polarisation reaches 1 per μm at 3.92 eV, and at 4.08 eV all of them do, a spread of 0.16 eV. The first polarisation lies at 38° from a and the last along b, 90° apart.", "Up to 10 eV, the mean ε₂, smoothed by 0.1 eV, has peaks of 0.89 at 5.1 eV and 3.3 at 9.4 eV.", "Sunlight (AM1.5G) offers 1.4 mA/cm² above the band gap of 3.10 eV, of which a film 500 nm thick on a mirror, with no reflection at its front, absorbs 0.1. With only the radiative loss of a perfect absorber with that gap, a film's efficiency would be 0.3%."]}, "run_times": {"this_property": ["HSE06 single point with band energies (12 atoms, 36 k-points, bands at 3 k-points): 18 s on 16 vCPUs (Intel Xeon).", "r²SCAN single point with independent-particle optics (12 atoms, 4×4×4 k-mesh, 101 bands, k·p interpolation between the k-points): 75 s on 4 vCPUs (Intel Xeon).", "r²SCAN single point with independent-particle optics (12 atoms, 4×4×4 k-mesh, 1 k-point for the optics, 21 empty bands): 26 s on 4 vCPUs (Intel Xeon).", "Together these used 12 vCPU-minutes."]}}